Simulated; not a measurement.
{"formula": "CsCdAuSe2", "space_group": "Cmme", "property": "band gap", "method": {"name": "HSE06, without phonons or spin–orbit coupling, but for the values that name the coupling", "program": "our DFT code", "known_error": "In our tests on 150 semiconductors to which it gave 1 to 4 eV, HSE06 missed the measured gap by 0.3 eV on average, and was up to about 1 eV too narrow in ionic ones."}, "notes": ["The change that spin–orbit coupling makes to the gap is from HSE06 made self-consistent with it.", "In our tests on 16 gaps under 4 eV, HSE06 with the coupling was 0.2 eV narrower than measured on average, and it can be 1 eV narrower in an ionic crystal.", "Coordinates of k are in the reciprocal axes of the conventional cell."], "values": {"band_gap_eV": 2.74, "gap_type": "indirect", "valence_top_at": "zone-boundary point k = (0, 0, 0.5)", "conduction_bottom_at": "Γ", "least_direct_gap_eV": 3.08, "least_direct_gap_at": "Γ", "band_gap_with_spin_orbit_eV": 2.69, "least_direct_gap_with_spin_orbit_eV": 2.94}, "structure": {"cell": {"a": 6.638, "b": 14.254, "c": 6.362}, "sites": [["Cs", "4g", 0, 0.25, 0.2735], ["Cd", "4a", 0.25, 0, 0], ["Au", "4d", 0, 0, 0.5], ["Se", "8m", 0, 0.114, 0.7846]], "relaxed_in": "r²SCAN+rVV10", "starting_structure": "a calculated one, made by putting other elements into a structure from the Materials Project or the Crystallography Open Database and relaxing it with the learned potential PET-OMat"}, "ground_state": {"method": "r²SCAN+rVV10", "program": "our DFT code", "energy_above_hull_meV_per_atom": 0, "band_gap_eV": 2.25, "band_gap_with_spin_orbit_eV": 2.2, "magnetic_order": "none"}, "repeats": [{"of": "relaxation and ground state", "report": ["VASP relaxed CsCdAuSe₂ again in r²SCAN+rVV10, from our DFT code's structure but with its own starting spins, with VASP's own PAW files and energies of the elements. Our DFT code's values are in brackets.", "It has space group Cmme, with a = 6.653 Å (6.638 Å), b = 14.258 Å (14.254 Å), c = 6.378 Å (6.362 Å), and no atom shifted by more than 0.007 Å within the cell.", "Formation energy: −0.845 eV per atom (−0.843).", "Volume: 30.25 Å³ per atom (30.10).", "Gap in HSE06: 2.71 eV (2.74).", "Gap in r²SCAN+rVV10: 2.24 eV (2.25).", "For the gap, VASP ran HSE06 on a coarse k-mesh. Its gap is corrected by the change in our DFT code's from that mesh to the ground state's, which is −0.01 eV."], "run_times": {"this_calculation": ["The learned potential PET-OMat, finite-difference Hessian to precondition DFT's relaxation (10 atoms): 8 s on 4 vCPUs (AMD EPYC).", "Our DFT code, HSE06 single point with band energies (10 atoms, 8 k-points, bands at 2 k-points): 10 s on 16 vCPUs (AMD EPYC)."]}}], "run_times": {"this_property": ["Our DFT code, HSE06 single point with band energies, 2 runs (10 atoms): 22 s (36 k-points, bands at 3 k-points) and 24 s (3×3×3 k-mesh, bands at 1 k-point) on 16 vCPUs.", "Our DFT code, HSE06+SOC single point with band energies (10 atoms, 3×3×3 k-mesh, bands at 1 k-point): 55 s on 32 vCPUs (AMD EPYC).", "Together these used 42 vCPU-minutes."]}}